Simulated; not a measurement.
{"formula": "KLiZnO2", "space_group": "C2/m", "property": "lattice thermal conductivity", "of": {"temperature_K": 300}, "method": {"name": "the phonons' Boltzmann equation with three-phonon, four-phonon and isotope scattering, and wave-like tunnelling between branches, on forces from r²SCAN", "program": "The DFT code, phono3py 4.13 and FourPhonon 1.3, with our own scripts for the force constants", "known_error": "In our test of r²SCAN near 300 K on 44 crystals that are bonded in three dimensions, it lay typically 13% above single crystals' measured values and 50% above polycrystals', and one in ten was off by a factor of 2."}, "notes": ["The crystal is taken as perfectly ordered, and any mixing of its elements on one kind of site, as in a solid solution, would usually lower the conductivity, and greatly if their masses differ widely.", "The conductivity is a mean over directions, for the perfect lattice as it is at 0 K, whether or not that survives to this temperature.", "The force constants were fitted to the forces in 142 randomly displaced supercells, with Born charges found by perturbation theory with r²SCAN.", "The strongest bonds set the cubic forces' share, which says little of a loosely held atom.", "The carriers' medians are weighted by the heat that each mode carries, and that of the free path needn't be the product of the other two. These medians follow whichever modes still carry the heat, so more scattering can raise them.", "The carriers' speed along a direction is only its part that way, and the figures that name no direction are of the mean.", "Branches are counted from the lowest at each wavevector.", "The phonons' mesh has 1,050 wavevectors, and a listed mode's share of the heat is that of all its equivalent wavevectors together. The modes nearest Γ also stand for the longer waves that the mesh misses, so their shares, and those of the lowest frequencies, depend on the mesh.", "Tunnelling between branches is in the conductivity, and is left out of the shares of the heat and of the medians.", "An element's sites are numbered in the order in which the structure lists them.", "Wavevectors q are in the reciprocal axes of the conventional cell.", "The remaining notes are on the crystal's structure and ground state.", "The gap in r²SCAN is typically 20 to 30% too narrow, by our tests."], "structure": {"cell": {"a": 10.758, "b": 3.331, "c": 8.196, "beta": 120.06}, "sites": [["K", "4i", 0.163, 0, 0.1305], ["Li", "4i", 0.3411, 0, 0.555], ["Zn", "4i", 0.0441, 0, 0.6827], ["O", "4i", 0.1617, 0, 0.5616], ["O", "4i", 0.4626, 0, 0.1946]], "relaxed_in": "r²SCAN", "starting_structure": "a calculated one from the Materials Project"}, "values": {"conductivity_W_per_m_K": 4.0, "conductivity_by_axis_W_per_m_K": {"a": 3.3, "b": 6.2, "c": 2.9}, "principal_conductivities_W_per_m_K": [2.3, 3.4, 6.2], "isotopically_pure_conductivity_W_per_m_K": 4.0, "conductivity_in_100_nm_grains_W_per_m_K": 3.2, "conductivity_by_axis_within_one_100_nm_grain_W_per_m_K": {"a": 2.5, "b": 5.2, "c": 2.1}, "frequency_below_which_heat_is_carried_in_100_nm_grains_cm-1": {"50%": 86, "90%": 224}, "percent_of_heat_by_the_lowest_three_branches_in_100_nm_grains": 58, "lattice_thermal_diffusivity_mm2_per_s": 1.5, "isochoric_heat_capacity_MJ_per_m3_K": 2.65, "heat_carriers": {"median_free_path_nm": 14, "median_speed_km_per_s": 2.7, "median_lifetime_ps": 4.9, "percent_of_heat_capacity_that_carries_half_the_heat": 1.4}, "heat_carriers_along_the_best_direction": {"median_speed_km_per_s": 2.0, "median_lifetime_ps": 3.4, "percent_of_heat_capacity_that_carries_half_the_heat": 2.1}, "heat_carriers_along_the_worst_direction": {"median_speed_km_per_s": 1.8, "median_lifetime_ps": 6.9, "percent_of_heat_capacity_that_carries_half_the_heat": 0.45}, "frequency_below_which_heat_is_carried_cm-1": {"50%": 74, "90%": 166}, "percent_of_heat_by_frequency_cm-1": {"0 to 50": 31, "50 to 100": 36, "100 to 150": 19, "150 to 200": 5, "200 to 250": 2, "250 to 300": 1, "300 to 350": 2, "over 350": 3}, "percent_of_heat_by_branch": {"1": 17, "2": 29, "3": 20, "4": 5, "5": 4, "6": 3, "7 to 30": 22}, "modes_that_carry_the_most_heat": [{"branch": 3, "at": "q = (0, 1/15, 0)", "equivalent_wavevectors": 2, "frequency_cm-1": 42, "speed_km_per_s": 6.1, "lifetime_ps": 20, "percent_of_heat": 2.4}, {"branch": 2, "at": "q = (0, 1/15, 1/7)", "equivalent_wavevectors": 4, "frequency_cm-1": 33, "speed_km_per_s": 3.5, "lifetime_ps": 29, "percent_of_heat": 1.9}, {"branch": 3, "at": "q = (1/5, 0, −1/7)", "equivalent_wavevectors": 2, "frequency_cm-1": 41, "speed_km_per_s": 5.8, "lifetime_ps": 18, "percent_of_heat": 1.9}, {"branch": 2, "at": "q = (0, 1/15, 0)", "equivalent_wavevectors": 2, "frequency_cm-1": 21, "speed_km_per_s": 3.1, "lifetime_ps": 58, "percent_of_heat": 1.9}, {"branch": 2, "at": "q = (1/5, 1/15, −1/7)", "equivalent_wavevectors": 4, "frequency_cm-1": 35, "speed_km_per_s": 3.5, "lifetime_ps": 25, "percent_of_heat": 1.7}, {"branch": 3, "at": "q = (1/5, 1/15, −1/7)", "equivalent_wavevectors": 4, "frequency_cm-1": 54, "speed_km_per_s": 5.4, "lifetime_ps": 11, "percent_of_heat": 1.7}, {"branch": 3, "at": "q = (1/5, 0, 0)", "equivalent_wavevectors": 2, "frequency_cm-1": 41, "speed_km_per_s": 5.6, "lifetime_ps": 16, "percent_of_heat": 1.6}, {"branch": 3, "at": "q = (1/5, 1/15, 0)", "equivalent_wavevectors": 4, "frequency_cm-1": 53, "speed_km_per_s": 5.1, "lifetime_ps": 8.7, "percent_of_heat": 1.2}], "heat_capacity_weighted_anharmonic_linewidth_percent_of_frequency": 2.9, "cubic_forces_at_classical_thermal_displacements_percent_of_harmonic": 24, "four_phonon_percent_of_heat_carrying_phonons_scattering": 13, "tunnelling_percent_of_conductivity": 7}, "ground_state": {"method": "r²SCAN", "program": "dft", "energy_above_hull_meV_per_atom": 0, "magnetic_order": "none"}, "notes_on_the_results": {"notes": ["The direction of the lowest principal value lies 15° from the normal to a and b.", "The conductivity would be 16% higher without four-phonon scattering, and 3% lower in the relaxation-time approximation.", "Our own correction for the longest sound waves, which phono3py's mesh samples poorly, gives 10% of the conductivity.", "The grains' walls are taken to scatter every phonon. The conductivity in grains includes 0.28 W/(m K) of tunnelling, which was calculated again with the walls' scattering added to the modes' widths. The values by axis within one grain include tunnelling.", "Tunnelling isn't calculated again for the mean values without four-phonon scattering and with one isotope of each element, but is held at 0.28 W/(m K).", "By the fitted force constants, the lowest optical mode at Γ is 80 cm⁻¹, moving the atoms mostly along b, with 83% of its kinetic energy on K and 15% on Zn; and the lowest mode of the waves that double the cell, at q = (0, 0, 1/2), is 40 cm⁻¹, moving the atoms mostly along b, with 49% of its kinetic energy on Zn, 25% on K and 21% on O (11% on O1 and 10% on O2). A mode can be low because its atoms are heavy, so these shares needn't show which atom is held most loosely.", "A separate calculation of its harmonic spectrum, by frozen waves, found no imaginary mode at its own wavevectors."]}, "run_times": {"this_property": ["Drawing of randomly displaced supercells: 2 s on 4 vCPUs (AMD EPYC).", "r²SCAN single point, 134 runs: from 8 s (30 atoms, 2×2×2 k-mesh) to 22 s (50 atoms, 2×2×2 k-mesh) on 4 vCPUs (AMD EPYC), summing to 33 min.", "r²SCAN single point, 12 runs (50 atoms, 12 k-points): 8 to 24 s each on 16 vCPUs, summing to 2.1 min.", "r²SCAN DFPT permittivity and Born charges with their ground state (10 atoms, 108 k-points, further k-points of its own for the field's response): 12 s on 16 vCPUs (AMD EPYC).", "phono3py and FourPhonon, phonon Boltzmann transport with three-phonon scattering and randomly sampled four-phonon processes, after a fit of force constants to given forces (10 atoms, 1,050 three-phonon q-points): 6.8 min on 16 vCPUs (AMD EPYC).", "Together these used 4.6 vCPU-hours."]}}